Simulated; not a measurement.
{"formula": "SrLa4Si3O13", "space_group": "P6_3", "property": "spin–orbit splittings at the band edges", "method": {"name": "r²SCAN with spin–orbit coupling", "program": "dft", "known_error": "In our tests on 11 semiconductors with no atom heavier than tellurium, r²SCAN's split-off energies were typically 5% under the measured ones (in Carrier and Wei, arXiv:cond-mat/0403409), while its gaps are usually too narrow, and its spin splittings have had only one test against measurement (Sakano et al., arXiv:1205.3005)."}, "notes": ["The bands, and so the gap, were made self-consistent with spin–orbit coupling, with no atom moved.", "The remaining notes are on the crystal's structure and ground state.", "The gap in r²SCAN is typically 20 to 30% too narrow, by our tests."], "structure": {"cell": {"a": 9.707, "c": 7.247}, "sites": [["Sr", "2b", "1/3", "2/3", -0.0014], ["La", "2b", "1/3", "2/3", 0.4984], ["La", "6c", 0.0127, 0.2449, 0.7509], ["Si", "6c", 0.03, 0.4003, 0.2489], ["O", "2a", 0, 0, 0.2582], ["O", "6c", 0.0886, 0.3383, 0.0719], ["O", "6c", 0.0898, 0.3449, 0.4314], ["O", "6c", 0.1228, 0.5939, 0.2538], ["O", "6c", 0.1618, 0.6784, 0.7435]], "relaxed_in": "r²SCAN", "starting_structure": "a calculated one from the Materials Project"}, "values": {"r²SCAN_gap_without_the_coupling_eV": 5.19, "r²SCAN_gap_with_the_coupling_eV": 5.18, "valence_top_at": "Γ", "conduction_bottom_at": "Γ", "valence_spin_splitting_meV": 0, "valence_spin_splitting_coefficient_α_eV_Å": "under 0.05", "conduction_spin_splitting_meV": 0, "conduction_spin_splitting_coefficient_α_eV_Å": "under 0.05"}, "ground_state": {"method": "r²SCAN", "program": "dft", "energy_above_hull_meV_per_atom": 0, "magnetic_order": "none"}, "notes_on_the_results": {"notes": ["Without the coupling, neither edge is a threefold level that lies clear of the other bands, so no split-off energy is given.", "Spins at the valence edge: the band's two branches lie within 1 meV of each other. Near Γ they have no splitting that is linear in k, or one with a coefficient under 0.05 eV Å. The fit gives about 0.007, which is too small to be resolved here.", "Spins at the conduction edge: the band's two branches lie within 1 meV of each other. Near Γ they have no splitting that is linear in k, or one with a coefficient under 0.05 eV Å. The fit gives about 0.039, which is too small to be resolved here."]}, "run_times": {"this_property": ["r²SCAN+SOC single point with band energies (42 atoms, 36 k-points, with a search for the band edges over many further k-points): 3.2 min on 16 vCPUs (AMD EPYC)."]}}